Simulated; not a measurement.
{"formula": "Cs2SnICl3", "space_group": "I4mm", "property": "Mössbauer parameters", "of": {"nucleus": "119Sn"}, "method": {"name": "r²SCAN+rVV10", "program": "dft", "known_error": "In our tests its isomer shifts missed 27 measured ones by 0.12 mm/s on average, and its splittings were typically a quarter off, and too large for tin(II)."}, "notes": ["The parameters are for atoms at rest. Velocities are for the γ ray of 23.87 keV. The splitting has the sign of eQVzz, for the excited level's tabulated quadrupole moment Q of −132 mb (Stone, IAEA, INDC(NDS)-0833, 2021).", "The isomer shift is against CaSnO₃ or SnO₂, from the density at the nucleus by a straight line that is fitted to the measured shifts of 27 sites. How well it ranks similar crystals hasn't been tested.", "Spin–orbit coupling is left out, which can move the gradients at and beside Sn and I. In our tests it moved some heavy elements' by next to nothing, and Bi's in Bi₂Se₃ by over half.", "The remaining notes are on the crystal's structure and ground state.", "The gap of a halide in r²SCAN+rVV10 is typically 25 to 35% too narrow, by our tests.", "With spin–orbit coupling a gap in r²SCAN+rVV10 is usually too narrow, so it needn't be nearer the real one than the gap without."], "values": {"sites": {"Sn": {"isomer_shift_mm_per_s": 4.18, "quadrupole_splitting_mm_per_s": 0.31, "Vzz_1e21_V_per_m2": -3.78, "asymmetry": 0, "Vzz_axis": "along c (towards a neighbouring Cl)"}}}, "structure": {"cell": {"a": 5.536, "c": 18.165}, "sites": [["Cs", "2a", 0, 0, 0], ["Cs", "2a", 0, 0, 0.2682], ["Sn", "2a", 0, 0, 0.6188], ["I", "2a", 0, 0, 0.7988], ["Cl", "2a", 0, 0, 0.4703], ["Cl", "4b", 0, 0.5, 0.1243]], "relaxed_in": "r²SCAN+rVV10", "starting_structure": "a calculated one from the Open Quantum Materials Database"}, "ground_state": {"method": "r²SCAN+rVV10", "program": "dft", "energy_above_hull_meV_per_atom": 22, "magnetic_order": "none"}, "notes_on_the_results": {"notes": ["By Löwdin's projections, Sn's valence shell holds 1.90 s and 1.44 p electrons, of which the p orbital along the axis of Vzz holds 0.51 electrons, and the two across it 0.46 each on average. These counts move charge from anions to cations, so they compare only between sites with like neighbours, and to about 0.03 electron. In our tests an imbalance of under 0.2 electron followed the gradient poorly. In a few test crystals an s electron was worth about +3.6 mm/s of shift, and a p electron −0.4."]}, "run_times": {"this_property": ["r²SCAN+rVV10 single point with electric field gradients (7 atoms, 147 k-points): 28 s on 4 vCPUs (Intel Xeon).", "r²SCAN+rVV10 single point (7 atoms, 147 k-points): 31 s on 4 vCPUs (Intel Xeon).", "Together these used 3.9 vCPU-minutes."]}}